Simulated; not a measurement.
{"formula": "GeSe", "space_group": "Pnma", "property": "a dopant's or impurity's charge states, levels and formation energy", "of": {"defect": "Sn on Se's site"}, "series": ["Guests on Se's site in GeSe (Pnma)", "Sn on Se's site in different crystals"], "results": {"r²SCAN+rVV10": {"method": {"name": "r²SCAN+rVV10 supercell at one k-point, searched from several starting structures in PBEsol, corrected for its size, and set against HSE06's band edges, with the energies of the states that are stable or nearly so from a larger supercell of 96 atoms at four k-points", "program": "VASP 6.6.1 for the supercells and the alignment of the band edges, and our DFT code for the host's permittivities, gap in HSE06 and competing phases, with our own scripts for the search, the relaxations and the size correction", "known_error": "As it's run here, against 16 measured levels of s and p elements on a site (12 in Si or Ge), this method was 0.09 eV off on average, or 7% of the gap (34% at worst), where guessing mid-gap is 31% off. That passed our mark. It gave no value for 2 more. The tests of the method as it's run here weren't blind: the calculation, and our rules for which values count, were refined after results on those cases had been seen, though nothing was fitted to them. Formation energies were checked only for 8 interstitial 3d metals in Si, and were 0.43 eV (16%) from measured ones on average, and mostly too low.", "formation_energies": "They are VASP's, all raised by 0.03 eV, which is our DFT code's difference from it on single points at a charge of 0, each with its own elements. That is because VASP's PAW files here are lighter."}, "values": {"host_band_gap_in_HSE06_eV": 1.36, "stable_charges": [4, 2, 0, -1, -2], "further_charges_may_be_stable": true, "transition_levels": [{"charges": "+4/+2", "above_valence_band_eV": 0.11, "below_conduction_band_eV": 1.25}, {"charges": "+2/0", "above_valence_band_eV": 0.24, "below_conduction_band_eV": 1.11}, {"charges": "0/-1", "above_valence_band_eV": 0.74, "below_conduction_band_eV": 0.61}, {"charges": "-1/-2", "above_valence_band_eV": 0.8, "below_conduction_band_eV": 0.56}], "formation_energy_with_fermi_level_at_valence_band_top_eV": {"+4": 1.51, "+3": 1.65, "+2": 1.73, "+1": 2.04, "0": 2.22, "-1": 2.96, "-2": 3.76}, "formation_energy_with_fermi_level_in_mid_gap_eV": 2.22, "growth_for_these_energies": {"favours_the_defect": "most", "chemical_potentials_from_elements_at_0_K_eV": {"Sn": -0.51, "Se": -0.45}, "in_equilibrium_with": ["the phases into which the crystal would decompose, in its place", "elemental Ge", "solid GeSe₂ from the Materials Project", "solid SnSe from the Materials Project"]}, "unpaired_electrons": {"+4": 0, "+2": 0, "0": 0, "-1": 1, "-2": 0}}, "bader_charges": {"method": "Bader's partition of r²SCAN+rVV10's density in our DFT code, on VASP's structures and spins, in units of e. They are usually much smaller than formal charges.", "by_the_cell's_charge": {"+4": {"guest": 0.76, "atom_that_it_replaces": -0.69, "nearest_neighbours": [{"element": "Ge", "count": 3, "mean_charge": 0.65, "in_the_perfect_crystal": 0.69}, {"element": "Se", "count": 2, "mean_charge": -0.65, "in_the_perfect_crystal": -0.69}]}, "+2": {"guest": 0.66, "atom_that_it_replaces": -0.69, "nearest_neighbours": [{"element": "Ge", "count": 2, "mean_charge": 0.45, "in_the_perfect_crystal": 0.69}, {"element": "Se", "count": 2, "mean_charge": -0.67, "in_the_perfect_crystal": -0.69}]}, "0": {"guest": 0.29, "atom_that_it_replaces": -0.69, "nearest_neighbours": [{"element": "Ge", "count": 5, "mean_charge": 0.48, "in_the_perfect_crystal": 0.69}]}, "−1": {"guest": 0.12, "atom_that_it_replaces": -0.69, "nearest_neighbours": [{"element": "Ge", "count": 5, "mean_charge": 0.45, "in_the_perfect_crystal": 0.69}]}, "−2": {"guest": 0.05, "atom_that_it_replaces": -0.69, "nearest_neighbours": [{"element": "Ge", "count": 4, "mean_charge": 0.33, "in_the_perfect_crystal": 0.69}]}}}, "second_code": {"method": "Our DFT code repeated the stable states in r²SCAN+rVV10 as single points on VASP's structures and spins, with its own PAW files and its own energies of the elements. It then searched each for a lower electronic state, with the spin free and the atoms held. The structures, the band edges, any change in a larger supercell and any hydrogen-like estimate are taken from the first calculation, so those aren't checked.", "levels_above_valence_band": {"(+4/+2)": {"VASP_eV": 0.11, "dft_eV": 0.11, "difference_as_percent_of_the_gap": 0.1}, "(+2/0)": {"VASP_eV": 0.24, "dft_eV": 0.25, "difference_as_percent_of_the_gap": 0.5}, "(0/−1)": {"VASP_eV": 0.74, "dft_eV": 0.75, "difference_as_percent_of_the_gap": 0.4}, "(−1/−2)": {"VASP_eV": 0.8, "dft_eV": 0.81, "difference_as_percent_of_the_gap": 0.7}}, "formation_energy_from_the_elements_in_mid_gap": {"VASP_eV": 2.13, "dft_eV": 2.16, "difference_as_percent": 1.2}, "search_by_charge": {"+4": "It found no state more than 0.05 eV lower.", "+2": "It found no state more than 0.05 eV lower.", "0": "It found no state more than 0.05 eV lower.", "−1": "It found no state more than 0.05 eV lower.", "−2": "It found no state more than 0.05 eV lower."}}, "g0w0": {"method": "Our DFT code ran G₀W₀ from r²SCAN, without spin–orbit coupling, on the host's own cell, with a k-mesh of 4×3×2, and on the defect's closed shells, with the supercell's 48 sites and one k-point. A closed shell's quasiparticle gives the level with the atoms held, and our own code corrects that for the cell's size, taking its charge as a point. VASP's energy of the relaxation that follows is added where an electron leaves, and subtracted where one arrives. A level that takes several electrons at once is the mean of its steps. These levels weren't converged in the cell's size or checked against measurements, and a d or f level can depend strongly on the functional from which G₀W₀ starts.", "host's_gap_eV": 1.49, "levels": {"(0/−1)": {"r²SCAN+rVV10's_level_as_percent_of_HSE06's_gap": 55, "G₀W₀'s_level_above_its_valence_band_eV": 0.84, "as_percent_of_its_gap": 56, "steps": [{"from_charge": 0, "to_charge": -1, "G₀W₀'s_level_with_the_atoms_held_eV": 1.12, "r²SCAN+rVV10's_relaxation_energy_eV": 0.27, "change_in_a_larger_supercell_eV": -0.01}]}, "(−1/−2)": {"r²SCAN+rVV10's_level_as_percent_of_HSE06's_gap": 59, "G₀W₀'s_level_above_its_valence_band_eV": 0.89, "as_percent_of_its_gap": 59, "steps": [{"from_charge": -2, "to_charge": -1, "G₀W₀'s_level_with_the_atoms_held_eV": 0.63, "r²SCAN+rVV10's_relaxation_energy_eV": 0.21, "change_in_a_larger_supercell_eV": 0.05}]}}}}, "HSE06": {"method": {"name": "HSE06 supercell at one k-point, with the atoms relaxed from where r²SCAN+rVV10 left them after a search in PBEsol, and corrected for its size, with r²SCAN+rVV10's changes of energy in a larger supercell of 96 atoms at four k-points", "program": "Our DFT code, after the semilocal runs in VASP 6.6.1, with our own scripts for the search, the relaxations and the size correction", "known_error": "As it's run here, against 18 measured levels of s and p elements on a site (13 in Si or Ge), this method was 0.08 eV off on average, or 9% of the gap (36% at worst), and mostly too high, where guessing mid-gap is 32% off. That passed our mark. The tests of the method as it's run here weren't blind: the calculation, and our rules for which values count, were refined after results on those cases had been seen, though nothing was fitted to them."}, "values": {"host_band_gap_eV": 1.37, "stable_charges": [4, 2, 0, -1, -2], "further_charges_may_be_stable": true, "transition_levels": [{"charges": "+4/+2", "above_valence_band_eV": 0.18, "below_conduction_band_eV": 1.18}, {"charges": "+2/0", "above_valence_band_eV": 0.32, "below_conduction_band_eV": 1.04}, {"charges": "0/-1", "above_valence_band_eV": 0.84, "below_conduction_band_eV": 0.53}, {"charges": "-1/-2", "above_valence_band_eV": 0.84, "below_conduction_band_eV": 0.52}]}}, "DD-RSH-CAM": {"method": {"name": "DD-RSH-CAM supercell at one k-point, with the atoms relaxed from where r²SCAN+rVV10 left them after a search in PBEsol, and corrected for its size, with r²SCAN+rVV10's changes of energy in a larger supercell of 96 atoms at four k-points", "program": "Our DFT code, after the semilocal runs in VASP 6.6.1, with our own scripts for the search, the relaxations and the size correction", "known_error": "As it's run here, against 16 measured levels of s and p elements on a site (13 in Si or Ge), this method was 0.10 eV off on average, or 10% of the gap (42% at worst), and mostly too high, where guessing mid-gap is 31% off. That passed our mark. It gave no value for 2 more. The tests of the method as it's run here weren't blind: the calculation, and our rules for which values count, were refined after results on those cases had been seen, though nothing was fitted to them."}, "values": {"host_band_gap_eV": 1.31, "stable_charges": [4, 2, 0, -1, -2], "further_charges_may_be_stable": true, "transition_levels": [{"charges": "+4/+2", "above_valence_band_eV": 0.19, "below_conduction_band_eV": 1.12}, {"charges": "+2/0", "above_valence_band_eV": 0.33, "below_conduction_band_eV": 0.98}, {"charges": "0/-1", "above_valence_band_eV": 0.85, "below_conduction_band_eV": 0.46}, {"charges": "-1/-2", "above_valence_band_eV": 0.86, "below_conduction_band_eV": 0.45}], "capture_of_a_carrier": {"check_of_the_relaxation_energy": {"method": "r²SCAN+rVV10 in VASP, on its own structures, corrected for each cell's size", "in_the_first_supercell_at_one_k_point_eV": 0.17, "in_96_atoms_with_four_k_points_eV": 0.17}, "charge_before": -1, "captures": "hole", "zero_phonon_line_eV": 0.85, "relaxation_energy_eV": 0.18, "mean_phonon_energy_meV": 15, "huang_rhys_factor": 12.4, "classical_barrier_to_nonradiative_capture_eV": 0.6, "emission_peak_if_radiative_eV": 0.66, "emission_width_at_300_K_eV": 0.23}}}}, "formation_energy_from_the_elements_in_mid_gap": {"about": "The guest comes from its element at 0 K, and any atom that it replaces returns to its own, so no compound limits their chemical potentials. The Fermi level is in the middle of HSE06's gap, and each method has its own lowest charge there. The elements have r²SCAN's structures and magnetic orders in each method, but for weak moments and moves worth under 0.05 eV, and any change that r²SCAN found in a larger supercell is added in each. Unless it's noted otherwise, the r²SCAN and rev-vdW-DF2 values are VASP's, shifted by our DFT code's difference from it on single points in r²SCAN. The HSE06 value comes from the same code and supercells as its levels, with no dispersion forces. The rev-vdW-DF2 value comes from single points in VASP on r²SCAN's structures and spins, at each charge within 0.5 eV of the lowest in r²SCAN. HSE06's and rev-vdW-DF2's formation energies haven't been checked against measurements.", "r²SCAN+rVV10": {"program": "VASP, shifted towards our DFT code", "charge": 0, "energy_eV": 2.16}, "HSE06": {"program": "our DFT code", "charge": 0, "energy_eV": 2.17, "by_charge_with_fermi_level_at_valence_band_top_eV": {"+4": 1.16, "+2": 1.52, "0": 2.17, "−1": 3.01, "−2": 3.85}}, "rev-vdW-DF2": {"program": "VASP, shifted towards our DFT code", "charge": 0, "energy_eV": 1.88}, "agreement": {"on_the_sign": "they agree", "spread_eV": 0.29, "spread_as_percent_of_the_mean_size": 14}}, "explaining_quantities": {"about": "These are for the first supercell, and the charges that came out stable, except those whose energy is only an estimate. Each functional relaxes from the last one's structure, and stops once it's predicted to gain under 8 meV more (16 in r²SCAN, after its first step), so distances may be a few hundredths of an Å off its own minimum, or still the last one's. One k-point can split bonds that should be equal, by as much as 6% for a soft centre in a narrow gap, and so a splitting of that size doesn't show a real distortion. A guest's move off its site may be false too. Orbitals are Kohn–Sham ones at the supercell's one k-point, which misses the band edges, and count from that functional's own valence-band top with no correction for the cell's charge, so they aren't transition levels. The nearest atoms needn't all be bonded.", "host_band_edges_on_r²SCAN+rVV10's_structure_with_the_mean_potentials_aligned": {"r²SCAN+rVV10": {"valence_band_top_eV": 0.0, "conduction_band_bottom_eV": 1.02}, "HSE06": {"valence_band_top_eV": -0.15, "conduction_band_bottom_eV": 1.21}}, "host_static_permittivity_in_r²SCAN_principal_values": [16.9, 17.6, 22.3], "r²SCAN+rVV10": {"moments_and_shares": "within VASP's atomic spheres", "nearest_atoms_of_the_replaced_atom_Å": {"Ge": [2.54, 2.55, 2.56]}, "by_charge": {"+4": {"nearest_atoms_Å": {"Ge": [2.79, 2.83], "Se": [2.9, 2.94]}, "guest_off_its_site_Å": 1.86, "largest_move_of_a_host_atom_Å": 0.87, "the_cell's_moment_μB": 0, "highest_filled_orbital": {"eV": -0.21, "percent_on_the_guest": 1}, "lowest_empty_orbital": {"eV": 0.7, "percent_on_the_guest": 12}}, "+2": {"nearest_atoms_Å": {"Ge": [2.79], "Se": [2.74, 2.76]}, "guest_off_its_site_Å": 0.88, "largest_move_of_a_host_atom_Å": 1.24, "the_cell's_moment_μB": 0, "highest_filled_orbital": {"eV": 0.06, "percent_on_the_guest": 10}, "lowest_empty_orbital": {"eV": 1.16, "percent_on_the_guest": 9}}, "0": {"nearest_atoms_Å": {"Ge": [3.16, 3.18]}, "guest_off_its_site_Å": 0.13, "largest_move_of_a_host_atom_Å": 0.66, "the_cell's_moment_μB": 0, "highest_filled_orbital": {"eV": 0.06, "percent_on_the_guest": 13}, "lowest_empty_orbital": {"eV": 0.77, "percent_on_the_guest": 24}}, "-1": {"nearest_atoms_Å": {"Ge": [3.1, 3.13]}, "guest_off_its_site_Å": 0.17, "largest_move_of_a_host_atom_Å": 0.29, "the_cell's_moment_μB": 1, "moment_on_the_guest_μB": 0.18, "highest_filled_orbital": {"eV": 0.4, "percent_on_the_guest": 21}, "lowest_empty_orbital": {"eV": 0.79, "percent_on_the_guest": 22}}, "-2": {"nearest_atoms_Å": {"Ge": [2.79]}, "guest_off_its_site_Å": 0.05, "largest_move_of_a_host_atom_Å": 0.79, "the_cell's_moment_μB": 0, "highest_filled_orbital": {"eV": 0.22, "percent_on_the_guest": 15}, "lowest_empty_orbital": {"eV": 1.36, "percent_on_the_guest": 1}}}}, "HSE06": {"moments_and_shares": "Hirshfeld's and Voronoi's, in our DFT code", "nearest_atoms_of_the_replaced_atom_Å": {"Ge": [2.53, 2.55, 2.56]}, "by_charge": {"+4": {"nearest_atoms_Å": {"Ge": [2.82, 2.86], "Se": [2.89, 2.93]}, "guest_off_its_site_Å": 1.9, "largest_move_of_a_host_atom_Å": 0.87, "the_cell's_moment_μB": 0, "highest_filled_orbital": {"eV": -0.21, "percent_on_the_guest": 2}, "lowest_empty_orbital": {"eV": 1.08, "percent_on_the_guest": 10}}, "+2": {"nearest_atoms_Å": {"Ge": [2.81], "Se": [2.71, 2.72]}, "guest_off_its_site_Å": 0.9, "largest_move_of_a_host_atom_Å": 1.24, "the_cell's_moment_μB": 0, "highest_filled_orbital": {"eV": 0.1, "percent_on_the_guest": 10}, "lowest_empty_orbital": {"eV": 1.53, "percent_on_the_guest": 6}}, "0": {"nearest_atoms_Å": {"Ge": [3.21, 3.22], "Se": [3.3]}, "guest_off_its_site_Å": 0.08, "largest_move_of_a_host_atom_Å": 0.63, "the_cell's_moment_μB": 0, "highest_filled_orbital": {"eV": 0.09, "percent_on_the_guest": 12}, "lowest_empty_orbital": {"eV": 1.14, "percent_on_the_guest": 23}}, "-1": {"nearest_atoms_Å": {"Ge": [3.13, 3.18]}, "guest_off_its_site_Å": 0.13, "largest_move_of_a_host_atom_Å": 0.28, "the_cell's_moment_μB": 1, "moment_on_the_guest_μB": 0.27, "highest_filled_orbital": {"eV": 0.5, "percent_on_the_guest": 21}, "lowest_empty_orbital": {"eV": 1.14, "percent_on_the_guest": 21}}, "-2": {"nearest_atoms_Å": {"Ge": [2.75]}, "guest_off_its_site_Å": 0.08, "largest_move_of_a_host_atom_Å": 0.76, "the_cell's_moment_μB": 0, "highest_filled_orbital": {"eV": 0.25, "percent_on_the_guest": 14}, "lowest_empty_orbital": {"eV": 1.73, "percent_on_the_guest": 1}}}}, "DD-RSH-CAM": {"moments_and_shares": "Hirshfeld's and Voronoi's, in our DFT code", "nearest_atoms_of_the_replaced_atom_Å": {"Ge": [2.54, 2.55, 2.56]}, "by_charge": {"+4": {"nearest_atoms_Å": {"Ge": [2.82, 2.86], "Se": [2.89, 2.94]}, "guest_off_its_site_Å": 1.89, "largest_move_of_a_host_atom_Å": 0.88, "the_cell's_moment_μB": 0, "highest_filled_orbital": {"eV": -0.19, "percent_on_the_guest": 1}, "lowest_empty_orbital": {"eV": 1.07, "percent_on_the_guest": 10}}, "+2": {"nearest_atoms_Å": {"Ge": [2.82], "Se": [2.73, 2.74]}, "guest_off_its_site_Å": 0.9, "largest_move_of_a_host_atom_Å": 1.24, "the_cell's_moment_μB": 0, "highest_filled_orbital": {"eV": 0.11, "percent_on_the_guest": 9}, "lowest_empty_orbital": {"eV": 1.48, "percent_on_the_guest": 6}}, "0": {"nearest_atoms_Å": {"Ge": [2.71, 3.19, 3.2], "Se": [3.32]}, "guest_off_its_site_Å": 0.09, "largest_move_of_a_host_atom_Å": 0.64, "the_cell's_moment_μB": 0, "highest_filled_orbital": {"eV": 0.1, "percent_on_the_guest": 12}, "lowest_empty_orbital": {"eV": 1.13, "percent_on_the_guest": 22}}, "-1": {"nearest_atoms_Å": {"Ge": [2.7, 2.7, 3.12, 3.16]}, "guest_off_its_site_Å": 0.14, "largest_move_of_a_host_atom_Å": 0.28, "the_cell's_moment_μB": 1, "moment_on_the_guest_μB": 0.25, "highest_filled_orbital": {"eV": 0.49, "percent_on_the_guest": 20}, "lowest_empty_orbital": {"eV": 1.11, "percent_on_the_guest": 20}}, "-2": {"nearest_atoms_Å": {"Ge": [2.78]}, "guest_off_its_site_Å": 0.06, "largest_move_of_a_host_atom_Å": 0.74, "the_cell's_moment_μB": 0, "highest_filled_orbital": {"eV": 0.26, "percent_on_the_guest": 13}, "lowest_empty_orbital": {"eV": 1.68, "percent_on_the_guest": 1}}}}}, "structure": {"host": {"relaxed_in": "r²SCAN+rVV10", "relaxed_by": "our DFT code", "cell": {"a": 10.967, "b": 3.797, "c": 4.549}, "sites": [["Ge", "4c", 0.1245, 0.25, 0.1161], ["Se", "4c", 0.3517, 0.25, 0.9891]], "starting_structure": "a measured one from the Crystallography Open Database"}, "defect_in_r²SCAN+rVV10": {"supercell_vectors_Å": [[0.0, -3.797, -9.098], [0.0, -11.391, 0.0], [-10.967, 0.0, -4.549]], "the_16_nearest_atoms_from_the_guest_by_charge_Å": {"+4": [["Ge", 1.96, -0.04, -1.84], ["Ge", -1.37, -2.28, -0.85], ["Ge", -1.26, 2.35, -0.93], ["Se", 1.86, 1.78, 1.34], ["Se", 1.83, -1.89, 1.31], ["Ge", 1.63, -0.07, 3.12], ["Se", -1.38, 0.02, -3.34], ["Se", -1.55, -3.73, 1.13], ["Se", -1.42, 3.82, 1.04], ["Se", -3.68, 1.87, -1.15], ["Se", -3.72, -1.81, -1.1], ["Se", 4.2, -0.03, -0.96], ["Se", 1.99, -1.98, -3.29], ["Se", 2.05, 1.85, -3.33], ["Ge", 1.63, 3.7, -1.58], ["Ge", 1.63, -3.88, -1.57]], "+2": [["Ge", 1.89, 1.73, -0.73], ["Se", -1.84, 1.15, -1.66], ["Se", -1.16, 1.06, 2.27], ["Ge", 0.57, -2.46, -1.19], ["Ge", -2.97, -0.82, 1.48], ["Se", -1.87, -2.52, -1.8], ["Se", 0.72, 3.56, 0.54], ["Ge", -1.76, 3.18, 0.93], ["Se", 0.47, -0.51, -3.92], ["Se", 3.78, 1.24, 0.86], ["Ge", -2.03, -0.64, -3.49], ["Ge", 1.24, 1.39, 3.67], ["Ge", 3.47, -0.54, -2.2], ["Ge", 0.64, -2.38, 3.41], ["Se", 0.33, -4.22, 0.56], ["Se", -1.9, -2.62, 2.93]], "0": [["Ge", 0.67, 2.0, -1.65], ["Ge", 1.0, -2.02, -1.45], ["Ge", -2.62, -0.06, 0.62], ["Ge", 0.11, 1.79, 2.61], ["Ge", 0.17, -1.81, 2.61], ["Se", -1.64, -1.86, -2.26], ["Se", -1.82, 1.88, -2.43], ["Ge", 3.2, -0.19, 1.95], ["Se", -2.35, 1.88, 2.25], ["Se", -2.3, -1.96, 2.24], ["Se", 0.08, 3.78, 0.05], ["Se", 3.38, 1.71, 0.16], ["Se", 0.11, -3.87, 0.09], ["Se", 3.38, -2.09, 0.25], ["Ge", 2.94, -0.18, -2.92], ["Se", 0.08, -0.02, 4.38]], "-1": [["Ge", 0.53, 1.95, -1.75], ["Ge", -2.63, -0.04, 0.51], ["Ge", 0.62, -1.98, -1.72], ["Ge", 0.2, -1.81, 2.51], ["Ge", 0.19, 1.81, 2.54], ["Ge", 3.11, -0.17, 1.77], ["Se", -1.96, 1.87, -2.43], ["Se", -1.91, -1.94, -2.44], ["Se", -2.31, 1.91, 2.16], ["Se", -2.3, -1.98, 2.14], ["Se", 3.39, 1.73, 0.04], ["Se", 0.03, 3.82, -0.11], ["Se", 0.03, -3.87, -0.1], ["Se", 3.36, -2.05, 0.07], ["Ge", 2.91, -0.17, -2.97], ["Se", 0.02, -0.03, 4.27]], "-2": [["Ge", -2.55, 0.0, 0.72], ["Ge", 0.38, 2.05, -1.65], ["Ge", 0.41, -2.04, -1.68], ["Ge", 2.24, -0.16, 1.65], ["Ge", 0.21, -1.87, 2.84], ["Ge", 0.26, 1.91, 2.88], ["Se", -2.08, -1.96, -2.27], ["Se", -2.1, 1.95, -2.28], ["Se", 3.24, 1.81, 0.18], ["Se", -2.23, 1.9, 2.41], ["Se", -0.08, -3.81, 0.1], ["Se", -2.29, -1.93, 2.37], ["Se", 3.2, -2.08, 0.18], ["Se", -0.07, 3.85, 0.1], ["Ge", 3.05, -0.2, -2.73], ["Se", 0.01, 0.01, -4.49]]}}}, "notes": {"on all the methods": ["Charges from +4 to −2 were calculated, in a supercell of 48 atoms whose images lie 9.9 Å apart. There, at one mean-value k-point, away from Γ, VASP relaxed 146 defect structures with PBEsol, and then, with r²SCAN+rVV10, the best at each charge that the defect held. A relaxation stops, often at its first step in the second functional, once it is predicted to gain under 4 meV more in the first or 8 meV in the second (16 after its first step), and that gain is counted. One that runs out of steps may have up to 50 meV left. The size correction (after Kumagai and Oba) uses a static permittivity of 17 to 22 by axis. Of the structures in PBEsol, 84 began from random distortions, at charges of +4, +3, +2, +1, 0, −1 and −2, and two of these came to no usable end. Where PBEsol left other forms near the best there, the lowest few were relaxed in r²SCAN+rVV10 too. Last, twelve in PBEsol began from the best structure of a nearby charge. That stage found no clearly lower state that is counted. Since the first supercell's size can decide between close structures, eleven more of them, at charges of +4, +3, +2, +1, 0 and −1, were relaxed in r²SCAN+rVV10 in a larger one too. No clearly lower state came of that.", "No charge more positive than +4 was calculated, though it may reach one, so a level may be missing, and the formation energy too high.", "Only the nearest neighbours are listed, so longer bonds may be left out.", "Every value leaves out spin–orbit coupling, which in r²SCAN+rVV10 narrows the host's gap by 0.02 eV (2%).", "The host was relaxed with its symmetry kept. On a coarser k-mesh that both codes took, VASP's gap with the supercell's PAW files differs from our DFT code's in HSE06 by −0.004 eV (−0.3%), and in DD-RSH-CAM by +0.037 eV (+2.8%).", "DD-RSH-CAM's share of exact exchange comes from the electronic permittivity in r²SCAN, and wasn't made self-consistent. Fitted to the screening in the random-phase approximation on r²SCAN's bands, its inverse range is 1.23 Å⁻¹.", "The search can still miss a lower structure. In 91 settled defects of a random sample, twelve further random starting structures at each charge that they held lowered the least energy at some Fermi level by over 0.1 eV in 11, in r²SCAN's first supercell. The median of those falls was 0.4 eV (17% of the gap), and the largest 1.9 eV. Counting unstable charges too, 27 of 424 states fell by over 0.1 eV. This record's values include no such further random structures.", "To scale any error here, 0.1 eV is 7.4% of this crystal's gap in HSE06. The tests and other runs of ours that the methods' notes cite mostly used earlier builds of the programs."], "on r²SCAN+rVV10": ["Aligned by the mean electrostatic potential, HSE06's valence-band top lies 0.15 eV below r²SCAN+rVV10's, and its conduction-band bottom 0.19 eV above r²SCAN+rVV10's, whose gap is 1.02 eV with the supercell's settings. Unless it is said below, a deep level stays put while those edges move, so its depth changes by that edge's shift.", "With r²SCAN+rVV10, VASP also relaxed the states that are stable or nearly so in a larger supercell, of 96 atoms whose images lie 14.2 Å apart, and corrected them likewise. That changed their energies by +0.39 eV at +4, +0.34 eV at +3, +0.29 eV at +2, +0.08 eV at +1, −0.01 eV at 0, −0.02 eV at −1 and +0.02 eV at −2. In that cell they and the perfect crystal were last relaxed with four k-points in place of one, which by itself changed their energies by up to 0.04 eV. The results include those changes, while the structures and the relaxation that follows a capture are the first cell's. Any other charge takes the change of the nearest one that was repeated. Counting from the valence-band top, the first cell alone gave (+4/+2) at 0.16 eV; (+2/0) at 0.40 eV; (0/−2) at 0.75 eV. A still larger cell might move (+2/0) by up to as much again, either way.", "The level (+4/+2) takes more than one electron at once, but there the charge +3 lies 0.04 eV higher, so near that a negative U isn't shown. The level (+2/0) takes more than one electron at once, but there the charge +1 lies 0.06 eV higher, so near that a negative U isn't shown.", "These energies put the crystal 12 meV per atom above its competing phases of other formulas, which is within the functional's error, so it is taken as level with them, which narrows the chemical potentials' range or fixes them.", "At a charge of −1 the defect can capture a hole from the valence-band top, which frees 0.74 eV. The atoms then move, by 6.2 amu^½ Å in mass-weighted distance, and give 0.17 eV to phonons, so the emission peaks at 0.57 eV. Of that relaxation, 0.04 eV is the correction for the cell's size, mostly for the ions' polarisation beyond it. The motion and its forces are only those within the cell. By the forces that set off that motion, the phonons' mean energy is 16 meV, and so the Huang–Rhys factor is 11. That makes the band 0.12 eV wide at half its height in the cold, and 0.22 eV at 300 K. The two states' parabolas cross 0.48 eV up, which is the classical barrier to capture without light. Any error in HSE06's gap passes into these energies. Stiff modes rule the phonons' mean energy, so the Huang–Rhys factor is a lower bound. In our tests of an earlier version of this method in GaN, emission peaks were 0.15 to 0.9 eV too low, or 4 to 26% of its gap.", "At a charge of +2 at least one starting structure didn't settle, or moved atoms too far out for this cell, and is left out. That near the valence-band top, and at so high a charge, (+4/+2) and (+2/0) may not lie in the gap at all, given the error of the correction for the cell's size.", "The level (+4/+2) lies inside r²SCAN's own valence band, and would leave the gap if it moved with that edge to HSE06's. The charge −1 is stable by only 0.02 eV, which is within this method's error, so it may not be stable at all.", "The chemical potentials rest on energies at 0 K in r²SCAN+rVV10, by our DFT code, of the elements, the host and any competing phases, each relaxed within its symmetry and searched for lower magnetic states in small cells. Those phases were picked from lists of known and predicted crystals by earlier calculations and learned potentials' estimates, so one may have been missed. Unmeasured cells that seem to be only the host with a little of the guest weren't counted."], "on HSE06": ["Our DFT code then relaxed the perfect cell and seven of the defect's structures in HSE06, on the same lattice but without dispersion forces. The perfect cell's atoms moved by up to 0.01 Å, which gained 0.01 eV, and the defect's structures were given the same moves beforehand. The valence-band top and the gap of 1.37 eV are HSE06's by our DFT code for the crystal's own cell, whose atoms were relaxed likewise, but on a k-mesh and with its symmetry kept. That widened the gap by 0.01 eV.", "At each structure's end our DFT code searched for a lower electronic state, with the net spin free. The atoms were held in that search, so it can miss a state that is lower only once they have moved. For the states that count it found none more than 0.03 eV lower.", "With r²SCAN+rVV10, VASP also relaxed the states that are stable or nearly so in a larger supercell, of 96 atoms whose images lie 14.2 Å apart, and corrected them likewise. That changed their energies by +0.39 eV at +4, +0.34 eV at +3, +0.29 eV at +2, +0.08 eV at +1, −0.01 eV at 0, −0.02 eV at −1 and +0.02 eV at −2. In that cell they and the perfect crystal were last relaxed with four k-points in place of one, which by itself changed their energies by up to 0.04 eV. HSE06 wasn't run in that cell, and its energies at those charges are given the same changes. A still larger cell might move a level by up to as much again, either way. Any other charge takes the change of the nearest one that was repeated.", "As the Fermi level rises through the gap, the defect's charge goes from +4 to +2, then 0, then −1, then −2. (+4/+2) lies 0.18 eV above the valence-band top and 1.18 eV below the conduction-band bottom. It takes more than one electron at once, but there the charge +3 lies 0.05 eV higher, so near that a negative U isn't shown. (+2/0) lies 0.32 eV above the valence-band top and 1.04 eV below the conduction-band bottom. It takes more than one electron at once (negative U), and there the charge +1 lies 0.12 eV higher. (0/−1) lies 0.84 eV above the valence-band top and 0.53 eV below the conduction-band bottom. (−1/−2) lies 0.84 eV above the valence-band top and 0.52 eV below the conduction-band bottom.", "Counting from the valence-band top, the study from r²SCAN+rVV10's energies, in HSE06's gap of 1.36 eV on r²SCAN's structure, has (+4/+2) at 0.11 eV; (+2/0) at 0.24 eV; (0/−1) at 0.74 eV; (−1/−2) at 0.80 eV.", "The defect's own relaxation in HSE06 gained 0.04 eV at +4, 0.03 eV at +3, 0.03 eV at +2, 0.03 eV at +1, 0.03 eV at 0, 0.03 eV at −1 and 0.03 eV at −2.", "At a charge of −1 the defect can capture a hole from the valence-band top, which frees 0.84 eV. The atoms then move, by 6.0 amu^½ Å in mass-weighted distance, and give 0.19 eV to phonons, so the emission peaks at 0.65 eV. Of that relaxation, 0.04 eV is the correction for the cell's size, mostly for the ions' polarisation beyond it. The motion and its forces are only those within the cell. By the forces that set off that motion, the phonons' mean energy is 16 meV, and so the Huang–Rhys factor is 12. That makes the band 0.13 eV wide at half its height in the cold, and 0.24 eV at 300 K. The two states' parabolas cross 0.57 eV up, which is the classical barrier to capture without light. Any error in HSE06's gap passes into these energies. Stiff modes rule the phonons' mean energy, so the Huang–Rhys factor is a lower bound. This hybrid's light, as it's calculated here, wasn't checked against measurement.", "At a charge of +2 at least one starting structure didn't settle, or moved atoms too far out for this cell, and is left out. That near the valence-band top, and at so high a charge, (+4/+2) may not lie in the gap at all, given the error of the correction for the cell's size.", "The charge −1 is stable by only 0.01 eV, which is within this method's error, so it may not be stable at all."], "on DD-RSH-CAM": ["Our DFT code then relaxed the perfect cell and seven of the defect's structures in DD-RSH-CAM, on the same lattice but without dispersion forces. The perfect cell's atoms moved by up to 0.01 Å, which gained 0.00 eV, and the defect's structures were given the same moves beforehand. The valence-band top and the gap of 1.31 eV are DD-RSH-CAM's by our DFT code for the crystal's own cell, whose atoms were relaxed likewise, but on a k-mesh and with its symmetry kept. That hardly changed the gap. DD-RSH-CAM's share of exact exchange falls from 100% at short range to 8% at long range, which is the inverse of the crystal's electronic permittivity, and is half way between at 0.4 Å.", "At each structure's end our DFT code searched for a lower electronic state, with the net spin free. The atoms were held in that search, so it can miss a state that is lower only once they have moved. For the states that count it found none more than 0.03 eV lower.", "With r²SCAN+rVV10, VASP also relaxed the states that are stable or nearly so in a larger supercell, of 96 atoms whose images lie 14.2 Å apart, and corrected them likewise. That changed their energies by +0.39 eV at +4, +0.34 eV at +3, +0.29 eV at +2, +0.08 eV at +1, −0.01 eV at 0, −0.02 eV at −1 and +0.02 eV at −2. In that cell they and the perfect crystal were last relaxed with four k-points in place of one, which by itself changed their energies by up to 0.04 eV. DD-RSH-CAM wasn't run in that cell, and its energies at those charges are given the same changes. A still larger cell might move a level by up to as much again, either way. Any other charge takes the change of the nearest one that was repeated.", "As the Fermi level rises through the gap, the defect's charge goes from +4 to +2, then 0, then −1, then −2. (+4/+2) lies 0.19 eV above the valence-band top and 1.12 eV below the conduction-band bottom. It takes more than one electron at once, but there the charge +3 lies 0.05 eV higher, so near that a negative U isn't shown. (+2/0) lies 0.33 eV above the valence-band top and 0.98 eV below the conduction-band bottom. It takes more than one electron at once (negative U), and there the charge +1 lies 0.11 eV higher. (0/−1) lies 0.85 eV above the valence-band top and 0.46 eV below the conduction-band bottom. (−1/−2) lies 0.86 eV above the valence-band top and 0.45 eV below the conduction-band bottom.", "Counting from the valence-band top, the study from r²SCAN+rVV10's energies, in HSE06's gap of 1.4 eV, has (+4/+2) at 0.11 eV; (+2/0) at 0.24 eV; (0/−1) at 0.74 eV; (−1/−2) at 0.80 eV. That puts (+4/+2) 1.25 eV, (+2/0) 1.11 eV, (0/−1) 0.61 eV and (−1/−2) 0.56 eV below HSE06's conduction-band bottom.", "The defect's own relaxation in DD-RSH-CAM gained 0.03 eV at +4, 0.02 eV at +3, 0.02 eV at +2, 0.03 eV at +1, 0.03 eV at 0, 0.03 eV at −1 and 0.03 eV at −2.", "At a charge of −1 the defect can capture a hole from the valence-band top, which frees 0.85 eV. The atoms then move, by 6.0 amu^½ Å in mass-weighted distance, and give 0.18 eV to phonons, so the emission peaks at 0.66 eV. Of that relaxation, 0.04 eV is the correction for the cell's size, mostly for the ions' polarisation beyond it. The motion and its forces are only those within the cell. By the forces that set off that motion, the phonons' mean energy is 15 meV, and so the Huang–Rhys factor is 12. That makes the band 0.12 eV wide at half its height in the cold, and 0.23 eV at 300 K. The two states' parabolas cross 0.60 eV up, which is the classical barrier to capture without light. Any error in DD-RSH-CAM's gap passes into these energies. Stiff modes rule the phonons' mean energy, so the Huang–Rhys factor is a lower bound. This hybrid's light, as it's calculated here, wasn't checked against measurement.", "At a charge of +2 at least one starting structure didn't settle, or moved atoms too far out for this cell, and is left out. That near the valence-band top, and at so high a charge, (+4/+2) may not lie in the gap at all, given the error of the correction for the cell's size.", "The charge −1 is stable by only 0.01 eV, which is within this method's error, so it may not be stable at all."]}, "run_times": ["HSE06 single point, with a search for lower states, in our DFT code, 2 runs (48 atoms): 139 to 141 s each on 8 vCPUs (AMD EPYC, Intel Xeon).", "HSE06 relaxation, with a search for lower states, in our DFT code, 8 runs (48 atoms): 84 to 1,715 s each on 8 vCPUs (AMD EPYC, Intel Xeon).", "HSE06 band edges of the host in our DFT code (8 atoms): 8 s on 16 vCPUs (AMD EPYC).", "HSE06 relaxation of the host's own cell in our DFT code (8 atoms): 38 s on 8 vCPUs (Intel Xeon).", "HSE06 band edges of the host in our DFT code (8 atoms): 20 s on 8 vCPUs (AMD EPYC).", "DD-RSH-CAM single point, with a search for lower states, in our DFT code, 2 runs (48 atoms): 111 to 209 s each on 8 vCPUs (AMD EPYC, Intel Xeon).", "DD-RSH-CAM relaxation, with a search for lower states, in our DFT code, 8 runs (48 atoms): 121 to 1,831 s each on 8 vCPUs (AMD EPYC, Intel Xeon).", "DD-RSH-CAM band edges of the host in our DFT code (8 atoms): 10 s on 16 vCPUs (AMD EPYC).", "DD-RSH-CAM relaxation of the host's own cell in our DFT code (8 atoms): 96 s on 8 vCPUs (Intel Xeon).", "DD-RSH-CAM band edges of the host in our DFT code (8 atoms): 53 s on 8 vCPUs (Intel Xeon).", "HSE06 single point of a reference in our DFT code, 2 runs (2 to 3 atoms): 12 to 17 s each on 8 vCPUs (AMD EPYC).", "r²SCAN+rVV10 single point, with a search for lower states, in our DFT code, 6 runs (48 atoms): 36 to 176 s each on 8 vCPUs (AMD EPYC, Intel Xeon).", "r²SCAN+rVV10 single point of a reference in our DFT code, 2 runs (2 to 3 atoms): 3 to 5 s each on 8 vCPUs (AMD EPYC, Intel Xeon).", "G₀W₀ of the host in our DFT code (8 atoms): 31 s on 16 vCPUs (Intel Xeon).", "G₀W₀ of a doped supercell in our DFT code, 2 runs (48 atoms): 63 to 68 s each on 16 vCPUs (Intel Xeon)."]}